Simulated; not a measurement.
{"formula": "RhIr2Pd", "space_group": "R-3m", "property": "Bader charges", "method": {"name": "r²SCAN, with Bader's analysis of the density", "program": "our DFT code", "known_error": "In our tests on over 100 crystals, our DFT code's and VASP's mean charges of an element differed by 0.01 e in the median, and by about 0.3 e at most, in perchlorates, where our DFT code's match a calculation with all the electrons."}, "notes": ["A Bader charge is not an oxidation state: in a salt it's usually smaller, and in an alloy it also counts how the atoms share the space.", "Our own script averages the atoms' charges, and gives any maximum of the density on a bond between two like atoms of a non-metal or metalloid to those atoms.", "Electrons between the atoms, as in an electride, count as an atom's unless the density has a maximum there.", "The values leave out spin–orbit coupling."], "structure": {"cell": {"a": 2.719, "c": 26.635}, "sites": [["Rh", "3a", 0, 0, 0], ["Ir", "6c", 0, 0, 0.2521], ["Pd", "3b", 0, 0, 0.5]], "relaxed_in": "r²SCAN", "starting_structure": "a calculated one from the Alexandria database"}, "values": {"mean_charges_e": {"Rh": 0.14, "Ir": -0.09, "Pd": 0.03}, "mean_basin_volumes_Å3": {"Rh": 13.0, "Ir": 15.1, "Pd": 13.7}}, "ground_state": {"method": "r²SCAN", "program": "our DFT code", "energy_above_hull_meV_per_atom": 67, "magnetic_order": "none"}, "run_times": {"this_property": ["Our DFT code, r²SCAN single point with Bader charges (4 atoms, 3,456 k-points): 29 s on 4 vCPUs (Intel Xeon)."]}}